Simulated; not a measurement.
{"material": "amorphous Ge₃₃Te₄₀Se₂₇", "nominal_atomic_percent": {"Ge": 33.0, "Se": 27.0, "Te": 40.0}, "how_its_cells_were_made": "A learned potential (a NEP) cooled 6 melts of about 100 atoms (starting temperature 1200 K) at 0.7 K/ps, under 0.3 GPa, and another, PET-MAD, annealed them. VASP, in r²SCAN+rVV10 without spin, then relaxed each glass's atoms and volume at 0 K. The melts were cooled under a load, which was chosen to bring six trial glasses near their measured densities. So fast a quench leaves more disorder than a real glass has, and the composition may really crystallise or unmix.", "cell": "Number 1 of 6. One cell's values scatter about the glass's.", "atoms_in_the_cell": {"Ge": 33, "Se": 27, "Te": 40}, "structure": {"method": "A learned potential's quench, last relaxed in r²SCAN+rVV10 by our DFT code.", "cubic_cell_side_angstrom": 14.803, "positions_angstrom": {"Ge": [[6.22, 4.26, 0.4], [0.42, 1.42, 9.02], [9.61, 12.73, 12.2], [5.4, 8.55, 13.83], [9.1, 14.19, 10.04], [5.41, 1.67, 4.43], [6.12, 3.94, 12.47], [14.52, 6.42, 6.32], [12.2, 8.56, 0.97], [12.54, 13.54, 8.61], [5.81, 12.95, 3.06], [5.24, 10.79, 0.04], [6.45, 9.18, 8.25], [3.71, 13.89, 13.71], [11.84, 8.56, 7.77], [9.92, 6.45, 1.91], [2.35, 7.45, 0.35], [11.83, 2.86, 6.11], [11.1, 0.13, 4.29], [12.2, 5.72, 9.03], [3.79, 11.0, 6.99], [2.94, 4.34, 5.08], [9.23, 6.41, 13.43], [11.61, 0.52, 0.05], [0.32, 10.01, 7.89], [12.2, 12.17, 2.33], [11.14, 5.44, 4.94], [6.41, 14.79, 1.54], [6.7, 6.65, 10.82], [9.52, 11.15, 8.47], [3.02, 11.16, 1.12], [12.81, 7.61, 12.21], [1.61, 4.29, 0.08]], "Se": [[7.13, 1.93, 2.62], [1.33, 7.96, 7.16], [10.38, 12.71, 3.8], [4.25, 9.6, 5.13], [9.8, 1.36, 5.79], [4.51, 0.81, 0.34], [4.7, 5.51, 11.24], [14.11, 4.66, 7.82], [1.99, 9.18, 1.97], [12.78, 9.92, 2.82], [9.8, 13.43, 7.79], [1.55, 11.78, 6.91], [9.84, 8.5, 0.58], [8.22, 4.9, 11.47], [0.35, 6.31, 14.54], [13.44, 9.27, 13.85], [12.52, 7.49, 5.53], [8.21, 13.77, 0.35], [2.6, 3.7, 12.82], [7.36, 11.08, 9.38], [13.05, 10.61, 7.0], [9.8, 9.62, 6.71], [7.52, 7.11, 8.66], [3.16, 8.28, 13.08], [5.37, 12.33, 13.02], [6.85, 8.75, 11.96], [3.36, 2.72, 3.42]], "Te": [[6.07, 1.49, 11.09], [4.85, 13.43, 6.95], [1.19, 1.18, 6.35], [1.55, 12.55, 14.29], [11.24, 1.75, 2.33], [0.35, 2.24, 1.03], [2.81, 13.41, 9.83], [12.55, 1.52, 8.46], [0.25, 3.78, 11.57], [7.05, 13.25, 5.34], [11.62, 14.31, 11.21], [3.07, 0.65, 11.71], [7.01, 10.94, 1.92], [6.52, 6.98, 0.73], [0.07, 7.26, 10.65], [11.9, 12.65, 14.62], [9.17, 0.84, 13.68], [4.06, 9.5, 9.13], [2.89, 3.17, 7.5], [3.23, 12.74, 3.19], [8.94, 6.78, 4.24], [3.51, 5.37, 1.51], [9.11, 4.33, 0.47], [6.58, 3.9, 5.63], [4.9, 6.05, 5.35], [11.18, 10.9, 10.58], [8.57, 1.93, 9.71], [13.57, 1.87, 13.55], [10.5, 8.26, 11.15], [0.55, 10.03, 10.49], [14.33, 13.59, 2.89], [5.76, 2.68, 8.13], [0.11, 13.74, 10.38], [6.74, 9.37, 5.68], [13.49, 14.3, 5.41], [11.89, 5.35, 13.16], [12.02, 3.58, 10.81], [0.73, 5.42, 4.17], [12.53, 6.15, 1.91], [10.19, 4.65, 7.39]]}}, "density": {"method": "The volume that VASP's r²SCAN+rVV10 gave after the learned potential's quench.", "known_error": "It was about 4% under the measured density in 32 chalcogenide glasses and films.", "g_per_cm3": 4.93}, "thermal_conductivity": {"method": "Calculated by the harmonic theory of Allen and Feldman, in r²SCAN+rVV10 without spin, by our plane-wave PAW DFT code. That relaxed the cell's atoms again at its volume, to 0.003 eV/Å, and found its force constants by perturbation theory, at 300 eV and Γ. They were interpolated to 4×4×4 wavevectors, with the long-ranged forces of the Born charges. A mode's diffusivity sums its couplings to the others by the heat flux, and we gave that sum's delta function a Gaussian's standard deviation of 0.33 meV, which is four spacings of the lower half of the modes. The modes have Bose–Einstein statistics, and the structure is frozen at every temperature. Anharmonicity, the long free paths of sound waves, any electrons' heat and a film's interfaces are left out.", "known_error": "It usually reads low, and it failed its check on changes. For about 35 chalcogenide glasses and films at room temperature, it gave a median of about 0.75 of the measured value, and 0.6 to 1.15 for eight in ten. Most bulk selenides read about 0.7, as did Ge₂Sb₂Te₅, the best-measured film, while one laboratory's films and two Te-rich glasses mostly read high. It followed the changes among bulk Ge–Ga–Se glasses, but among like tellurides it did worse than assuming none. Other temperatures are unchecked, and many such glasses soften or crystallise below 600 K.", "cautions": ["Some of these results are doubtful; see the notes after them."], "at_300_k_w_per_m_k": 0.138, "along_x_y_and_z_at_300_k_w_per_m_k": [0.127, 0.154, 0.135], "by_temperature_w_per_m_k": {"100 K": 0.129, "150 K": 0.135, "200 K": 0.137, "250 K": 0.138, "300 K": 0.138, "400 K": 0.139, "500 K": 0.139, "600 K": 0.139}, "notes_on_the_results": {"cautions": ["In this cell, some interpolated modes away from Γ are imaginary, and are left out."]}}, "dielectric_response": {"method": "Perturbation theory in r²SCAN+rVV10 by our DFT code, on one shifted k-point, with the ions' part from the harmonic modes at Γ. One soft mode can dominate that part in a cell.", "known_error": "These weren't checked against measurements, and defect levels in a quenched cell's gap can inflate them. In 99 chalcogenide cells the electronic constant was a median 6% above that of a method in VASP, and the static one 9%. In this cell, the program warned that the k-points may be too few for this response.", "electronic_dielectric_constant": 11.6, "static_dielectric_constant": 26.6, "mean_born_charges_e": {"Ge": 2.24, "Se": -1.7, "Te": -0.7}}, "run_times": ["r²SCAN+rVV10 relaxation, perturbation theory with a field and Allen–Feldman sums in our DFT code (100 atoms): 1,241 s on 16 vCPUs (AMD EPYC)."]}